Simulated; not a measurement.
{"series": "Al(CH2CHCH2)(C2H5)2* → Al(C2H5)2* + CH2CHCH2*, on the clean faces of conductors", "what_changes": "the face", "about": "These values are gathered from the members' own records, and the series may have further members that aren't given here. A pair of members is compared in the methods that have both. The methods disagree on it if two put it in opposite orders, each by more than any stated margin, and it's otherwise too close to tell if one is within that margin. Signs are counted likewise. A percentage is null where the mean size is within the margin. Agreement between methods doesn't show that they're right.", "quantities": [{"quantity": "the reaction's energy, in eV", "methods_and_checks": ["Plane-wave PAW DFT. rev-vdW-DF2 made the structures and vibrations, from starts that learned potentials proposed, and r²SCAN+rVV10, optB88-vdW and RPBE are single points on those structures. optB88-vdW is close kin to rev-vdW-DF2, so their agreement shows little, and RPBE has no dispersion, so it binds large fragments too weakly. A star marks what is adsorbed. Each fragment is alone in its cell on a clean face, where a film that grows is crowded and rough. Energies are electronic, with no zero-point energy unless they say so. Against 9 binding energies of H, O and small molecules on Ru, Rh and Ir, derived from measurements, the mean absolute error was 0.33 eV (29% of the mean size) in rev-vdW-DF2, 0.49 (43%) in r²SCAN+rVV10, 0.33 (29%) in optB88-vdW and 0.29 (25%) in RPBE. In rev-vdW-DF2, all of them were too strong. RPBE's error is mostly that of NH₃ and two alkanes, which it binds too weakly or not at all. In rev-vdW-DF2, 7 differences between them of over 0.2 eV (0.61 on average) were 25% off, and 100% had the right sign. So rev-vdW-DF2 missed our pass mark (0.2 eV and 25%, with differences under 50% off and 85% right in sign). Trends between faces are barely tested. No measured case had a halogen, a precursor or a large ligand, or was on Mo or a compound. In all 26 whole reactions that were checked against tabulated enthalpies (of metal halides, carbonyls and RuO₄), all four methods put the way from the gaseous precursor to the film too far uphill, by a mean 1.6 to 1.9 eV a molecule (47% to 57% of the mean size). Their spread doesn't show this error, and how it's shared among the steps is unknown."], "members": [{"member": "CoAl(110)", "note": "Al(CH2CHCH2)(C2H5)2* is 0.28 eV higher in rev-vdW-DF2 in the lowest pose found with no bond past the usual limit.", "r²SCAN+rVV10": -0.31, "optB88-vdW": -0.06, "RPBE": -0.13}, {"member": "IrAl(110)", "rev-vdW-DF2": -0.44, "r²SCAN+rVV10": -0.46, "optB88-vdW": -0.39, "RPBE": -0.62}, {"member": "NiAl(100)", "rev-vdW-DF2": -0.63, "r²SCAN+rVV10": -0.66, "optB88-vdW": -0.58, "RPBE": -0.91}, {"member": "NiAl(110)", "rev-vdW-DF2": -0.17, "r²SCAN+rVV10": -0.15, "optB88-vdW": -0.15, "RPBE": -0.42}, {"member": "Ni₂Al₃(10-11)", "rev-vdW-DF2": -0.43, "r²SCAN+rVV10": -0.43, "optB88-vdW": -0.41, "RPBE": -0.57}, {"member": "RhAl(110)", "rev-vdW-DF2": -0.35, "r²SCAN+rVV10": -0.35, "optB88-vdW": -0.3, "RPBE": -0.54}]}, {"quantity": "the barrier, as the rise from the reactants to the highest of them, the top and the products, in eV", "methods_and_checks": ["Plane-wave PAW DFT. rev-vdW-DF2 made the structures and vibrations, from starts that learned potentials proposed, and r²SCAN+rVV10, optB88-vdW and RPBE are single points on those structures. optB88-vdW is close kin to rev-vdW-DF2, so their agreement shows little, and RPBE has no dispersion, so it binds large fragments too weakly. A star marks what is adsorbed. Each fragment is alone in its cell on a clean face, where a film that grows is crowded and rough. Energies are electronic, with no zero-point energy unless they say so. Against 15 barriers of small molecules on Ru, Rh, Ir and NiAl, derived from measurements (three are those of functionals that match molecular beams, one of them RPBE), the mean absolute error was 0.41 eV (46% of the mean size) in rev-vdW-DF2, 0.50 (55%) in r²SCAN+rVV10, 0.35 (39%) in optB88-vdW and 0.16 (18%) in RPBE. On average rev-vdW-DF2 put the 7 from the gas 0.56 eV (77%) too low, the 5 splittings on the surface 0.29 eV (31%) too low and the 3 recombinations 0.28 eV (22%) too high. In rev-vdW-DF2, 29 differences between them of over 0.2 eV (0.87 on average) were 58% off, and 86% had the right sign. So rev-vdW-DF2 missed our pass mark (0.2 eV and 25%, with differences under 50% off and 85% right in sign). RPBE met it. Trends between faces are barely tested. No measured case had a halogen, a precursor or a large ligand, or was on Mo or a silicide. In all 26 whole reactions that were checked against tabulated enthalpies (of metal halides, carbonyls and RuO₄), all four methods put the way from the gaseous precursor to the film too far uphill, by a mean 1.6 to 1.9 eV a molecule (47% to 57% of the mean size). Their spread doesn't show this error, and how it's shared among the steps is unknown."], "members": [{"member": "CoAl(110)", "note": "The Al–C distance is already 2.63 Å in the minimum before this saddle, as such a bond is stretched in the reactant too. Al(CH2CHCH2)(C2H5)2* is 0.28 eV higher in rev-vdW-DF2 in the lowest pose found with no bond past the usual limit. On a rigid slab the saddle has no imaginary mode, so its lowest one is left out of the rates.", "r²SCAN+rVV10": 0.13, "optB88-vdW": 0.19, "RPBE": 0.14}, {"member": "IrAl(110)", "rev-vdW-DF2": 0.41, "r²SCAN+rVV10": 0.4, "optB88-vdW": 0.44, "RPBE": 0.45}, {"member": "NiAl(100)", "rev-vdW-DF2": 0.07, "r²SCAN+rVV10": 0.0, "RPBE": 0.02}, {"member": "NiAl(110)", "rev-vdW-DF2": 0.15, "r²SCAN+rVV10": 0.17, "optB88-vdW": 0.17, "RPBE": 0.0}, {"member": "Ni₂Al₃(10-11)", "rev-vdW-DF2": 0.04, "r²SCAN+rVV10": 0.14, "optB88-vdW": 0.03, "RPBE": 0.0}, {"member": "RhAl(110)", "rev-vdW-DF2": 0.23, "r²SCAN+rVV10": 0.2, "optB88-vdW": 0.25, "RPBE": 0.27}]}]}